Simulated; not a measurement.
{"formula": "LaIr4B4", "space_group": "P4_2/n", "property": "core-level shift in X-ray photoemission", "of": {"line": "Ir 4f", "reference": "iridium, in space group 225"}, "method": {"name": "r²SCAN without spin–orbit coupling, with a core electron lifted to the Fermi level on one atom in a supercell of 36 atoms, and the valence electrons relaxed (ΔSCF). Our own script subtracts the reference crystal's result", "program": "VASP 6.6.1", "known_error": "In our tests on 43 lines of metals it missed the measured shifts by 0.3 eV on average, and Pd's and Pt's in intermetallics were about 0.6 too high."}, "notes": ["A positive shift is a higher binding energy than the reference's. The initial-state part is from the level's depth in the ground state, and the screening part is positive where the hole is screened less well than in the reference. Satellites, vibrations and surfaces are left out.", "The level's depth is from the crystal's own cell, and the screening part from two runs of the supercell with the same settings, with the hole and without. There the hole's atom is a species of its own, and the others may have softer PAW files.", "The reference was calculated at its measured structure.", "The remaining notes are on the crystal's structure and ground state.", "A real form can lie above another if it is made at high pressure or temperature. DFT can also misrank two forms, as r²SCAN puts rutile above anatase, and hcp Co above bcc."], "caution": "The crystal's structure or ground state is in some doubt; see the notes after the results.", "structure": {"origin_choice": 2, "cell": {"a": 7.717, "c": 3.96}, "sites": [["La", "2a", 0.25, 0.25, 0.25], ["Ir", "8g", 0.0909, 0.6408, 0.1438], ["B", "8g", 0.0296, 0.9082, 0.1445]], "relaxed_in": "r²SCAN", "starting_structure": "a measured one from the Crystallography Open Database"}, "values": {"binding_energy_from_the_fermi_level_eV": 60.78, "binding_energy_shift_eV": -0.02, "initial_state_part_eV": -0.29, "screening_part_eV": 0.27, "counted_from": "the Fermi level", "reference_counted_from": "the Fermi level"}, "ground_state": {"method": "r²SCAN", "program": "our DFT code", "energy_above_hull_meV_per_atom": 10, "magnetic_order": "none"}, "notes_on_the_results": {"notes": ["The remaining notes are on the crystal's structure and ground state.", "The crystal lies 10 meV per atom above another structure of this formula, one from our own calculations in space group P-1."]}, "run_times": {"this_property": ["VASP, r²SCAN ground state with its core levels, 2 runs: 13 s (1 atom, 24×24×24 k-mesh) and 9.8 min (18 atoms, 400 k-points) on 16 vCPUs (AMD EPYC).", "VASP, r²SCAN ΔSCF core-level binding energy from a ground state and a core-hole run, 2 runs: 4.0 min (27 atoms, 4×4×4 k-mesh) and 7.9 min (36 atoms, 45 k-points) on 16 vCPUs.", "Together these used 5.8 vCPU-hours.", "Its runs, timed or not, include those on its reference."]}}